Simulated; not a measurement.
{"formula": "FrCeAuSe3", "space_group": "Cmcm", "property": "Mössbauer parameters", "of": {"nucleus": "197Au"}, "method": {"name": "r²SCAN+rVV10", "program": "dft", "known_error": "Those of linear gold(I) were 11 to 38% too small, and those of square-planar gold(III) up to 1.9 mm/s off, most of all where the measured one is near zero."}, "notes": ["Spin–orbit coupling is left out, which can move the gradients at and beside Ce and Au. In our tests it moved some heavy elements' by next to nothing, and Bi's in Bi₂Se₃ by over half.", "The remaining notes are on the crystal's structure and ground state.", "Nearly all the compounds of Fr from which the hull is built are copies of like elements' compounds, so a missing competing phase is likelier than usual.", "r²SCAN leaves the 4f electron of trivalent Ce at the Fermi level, which can make an insulator a metal. A partly filled 4f shell has several states in r²SCAN, and a calculation can end in one that is up to 0.1 eV per atom above the lowest.", "With spin–orbit coupling a gap in r²SCAN+rVV10 is usually too narrow, so it needn't be nearer the real one than the gap without."], "caution": "The crystal's structure or ground state is in some doubt; see the notes after the results.", "values": {"sites": {"Au": {"isomer_shift_mm_per_s": null, "quadrupole_splitting_mm_per_s": -0.98, "Vzz_1e21_V_per_m2": -9.23, "asymmetry": 0.01, "Vzz_axis": "along c"}}}, "structure": {"cell": {"a": 4.234, "b": 16.053, "c": 10.811}, "sites": [["Fr", "4c", 0, 0.2541, 0.25], ["Ce", "4a", 0, 0, 0], ["Au", "4c", 0, 0.542, 0.25], ["Se", "4c", 0, 0.9404, 0.25], ["Se", "8f", 0, 0.3809, 0.5427]], "relaxed_in": "r²SCAN+rVV10", "starting_structure": "a guess, made by putting other elements into another crystal's structure, with its cell estimated from like compounds, by learned potentials and a fit to DFT's volumes"}, "ground_state": {"method": "r²SCAN+rVV10", "program": "dft", "energy_above_hull_meV_per_atom": 0, "magnetic_order": "none"}, "notes_on_the_results": {"notes": ["The parameters are for atoms at rest. Velocities are for the γ ray of 77.3 keV. The splitting has the sign of eQVzz, for the ground level's tabulated quadrupole moment Q of +547 mb (Stone, IAEA, INDC(NDS)-0833, 2021).", "At Au the isomer shift comes out as −0.71 mm/s.", "By Löwdin's projections in the DFT code, Au's d orbitals hold 9.69 electrons, and dxy + dx²−y² − (dxz + dyz)/2 − dz² is +0.07, with z along the axis of Vzz. These counts move charge from anions to cations, so they compare only between sites with like neighbours, and to about 0.03 electron. A positive imbalance makes Vzz more positive, but uneven p orbitals, which aren't counted, often outweigh it.", "The isomer shift is against a source in Pt, from the density at the nucleus by a straight line that is fitted to the measured shifts of 12 sites. It misses those by nearly a fifth of their range, so the shift isn't given as a value.", "The remaining notes are on the crystal's structure and ground state.", "At its size, the gap in r²SCAN+rVV10 is typically 20 to 40% too narrow, by our tests, and can be under half the real one.", "Its Ce comes out tetravalent, with no moment, which is doubtful in a compound without N, O, F or Cl: in our tests Ce was trivalent in all 30 such compounds that had a gap and a measured structure, though most of their formulas ask for that. So the real crystal, if it exists, may have moments on Ce, and then a narrower gap or none, whatever the method's usual error."]}, "run_times": {"this_property": ["r²SCAN+rVV10 single point with electric field gradients (12 atoms, 120 k-points): 65 s on 4 vCPUs (Intel Xeon).", "r²SCAN+rVV10 single point (12 atoms, 120 k-points): 2.6 min on 4 vCPUs (Intel Xeon).", "Together these used 15 vCPU-minutes."]}}